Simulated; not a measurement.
{"formula": "LaY5Rh6", "space_group": "Immm", "property": "electric field gradients and quadrupole couplings", "method": {"name": "r²SCAN", "program": "dft", "known_error": "In our tests on 74 crystals, 83 quadrupole couplings of various elements lay typically 10% from the measured ones, and within 25% four times in five, though small ones can be far off."}, "caution": "Some of these results are doubtful; see the notes after them.", "values": {"sites": null}, "structure": {"cell": {"a": 4.86, "b": 6.918, "c": 14.592}, "sites": [["La", "2a", 0, 0, 0], ["Y", "2d", 0.5, 0, 0.5], ["Y", "4i", 0, 0, 0.3338], ["Y", "4j", 0.5, 0, 0.17], ["Rh", "4h", 0, 0.2436, 0.5], ["Rh", "8l", 0, 0.2529, 0.1686]], "relaxed_in": "r²SCAN", "starting_structure": "a calculated one from the Alexandria database"}, "ground_state": {"method": "r²SCAN", "program": "dft", "energy_above_hull_meV_per_atom": 41, "magnetic_order": "none"}, "notes_on_the_results": {"notes": ["The gradients are for atoms at rest. Vzz is the tensor's principal value of largest size, in 10²¹ V/m², and η its asymmetry. C_Q is the size of eQVzz/h, for ¹³⁹La, which has spin 7/2 and Q = +206 mb (Stone, IAEA, INDC(NDS)-0833, 2021). A site's number counts its element's sites in the structure's order. None is given as a value, since a gradient at La didn't settle.", "The gradient at La didn't settle, since its Vzz of about −0.30 changes by 0.15 on a coarser mesh of k-points.", "Vzz at other sites: Y1 +2.70, Y2 −0.60, Y3 −1.98, Rh1 −1.94 (with η = 0.91, so of unsure sign), Rh2 +2.40.", "At another element's site that isn't called unsure, a coarser mesh of k-points may change the gradient by up to a quarter, or by 0.04 × 10²¹ V/m² where it is small."]}, "run_times": {"this_property": ["r²SCAN single point with electric field gradients, 2 runs (12 atoms): 11 s (360 k-points) and 21 s (960 k-points) on 16 vCPUs (AMD EPYC)."]}}